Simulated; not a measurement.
{"formula": "LaAu5In", "space_group": "P4/nmm", "property": "relaxed structure and formation energy", "method": {"name": "r²SCAN", "program": "dft", "known_error": "On alloys and other crystals with few anions or none in our tests, it missed measured formation enthalpies by 0.05 eV per atom and volumes by 1.5% on average. Its competing phases and elements may have used any of our builds. Put on one zero, their energies agreed within 0.13 meV per atom in nine of ten, but about one magnetic run in fifty ended in another state."}, "notes": ["A learned potential took the relaxation's first steps, and DFT finished it. No distortion of lower symmetry was looked for, except any that an order of spins or orbitals brings, so the crystal may be unstable against one.", "The values with spin–orbit coupling rest on a further run, with no atom moved. All the others leave it out.", "The hull is built from a list of measured and predicted phases of these elements, in the same method. Most of those were relaxed by a learned potential and then loosely by DFT, which in a few left the potential's cell as it was.", "In our tests the cohesive energies of 22 transition metals missed by 0.4 eV per atom on average, and a compound carries its elements' errors in proportion.", "The states at the Fermi level are averaged over about 0.1 eV.", "A label such as Au1 counts that element's sites, in the structure's order.", "The formation energy is relative to double hcp La, fcc Au and tetragonal In.", "Our list of phases has no other structure of this formula, so none was compared."], "structure": {"origin_choice": 2, "cell": {"a": 7.234, "c": 5.499}, "sites": [["La", "2c", 0.25, 0.25, 0.2422], ["Au", "2a", 0.75, 0.25, 0], ["Au", "8j", 0.056, 0.056, 0.7479], ["In", "2b", 0.75, 0.25, 0.5]], "relaxed_in": "r²SCAN", "before_relaxation": {"source": "a guess, made by putting other elements into another crystal's structure, and relaxing or resizing it with learned potentials", "space_group": "P4/nmm", "origin_choice": 2, "cell": {"a": 7.208, "c": 5.513}, "sites": [["La", "2c", 0.25, 0.25, 0.2381], ["Au", "2a", 0.75, 0.25, 0], ["Au", "8j", 0.0561, 0.0561, 0.7454], ["In", "2b", 0.75, 0.25, 0.5]]}}, "values": {"formation_energy_eV_per_atom": -0.573, "energy_above_hull_meV_per_atom": 0, "cohesive_energy_eV_per_atom": 3.92, "band_gap_eV": 0.0, "states_at_fermi_level_per_eV_per_atom": 0.44, "unenhanced_sommerfeld_coefficient_mJ_per_K2_per_mol_of_atoms": 1.03, "density_g_per_cm3": 14.3, "volume_Å3_per_atom": 20.55, "magnetic_order": "none", "formation_energy_with_spin_orbit_eV_per_atom": -0.581, "band_gap_with_spin_orbit_eV": 0.0, "states_at_fermi_level_with_spin_orbit_per_eV_per_atom": 0.45, "dimensions_of_bonding": 3, "is_polar": false, "nearest_neighbours_Å": {"Au–In": 2.75, "Au–Au": 2.81, "La–Au": 3.13}, "neighbours": {"La": "12 Au (4 at 3.13, 4 at 3.37 and 4 at 3.42 Å)", "Au1": "2 In at 2.75 Å and 8 Au at 2.96 Å", "Au2": "6 Au (2 at 2.81, 3 at 2.96 and 1 at 3.00 Å), 2 In at 2.95 Å and 3 La (1 at 3.13, 1 at 3.37 and 1 at 3.42 Å)", "In": "10 Au (2 at 2.75 and 8 at 2.95 Å)"}, "shortest_distances_of_other_pairs_Å": {"La–In": 3.88}, "lowest_mixture_of_other_formulas": [{"formula": "La14Au51", "space_group": "P-6", "share_of_atoms": 0.563, "formation_energy_eV_per_atom": -0.712, "structure_is_from": "the Materials Project"}, {"formula": "AuIn", "space_group": "Cmcm", "share_of_atoms": 0.286, "formation_energy_eV_per_atom": -0.28, "structure_is_from": "our own calculations"}, {"formula": "LaAu6", "space_group": "C2/c", "share_of_atoms": 0.151, "formation_energy_eV_per_atom": -0.484, "structure_is_by_analogy": true}], "energy_above_that_mixture_meV_per_atom": -19}, "notes_on_the_results": {"notes": ["The relaxed crystal is itself among the listed phases, one built by analogy with a form of EuAu₅In.", "No lower state came from starting with parallel spins."]}, "run_times": {"relaxation_and_ground_state": ["The learned potential PET-MAD, first guess at the structure, which DFT may not use (14 atoms): 12 s on 4 vCPUs (AMD EPYC).", "r²SCAN single point, 5 runs (14 atoms): from 22 s (175 k-points, light settings) to 43 s (300 k-points) on 4 vCPUs (Intel Xeon), summing to 2.8 min.", "r²SCAN relaxation (14 atoms, 175 k-points, 4 steps): 17 s on 16 vCPUs (Intel Xeon).", "r²SCAN single point with band energies (14 atoms, 160 k-points, bands at 97 k-points): 22 s on 16 vCPUs (Intel Xeon).", "r²SCAN single point with density of states (14 atoms, 64 k-points, 512-point k-mesh for the density of states): 20 s on 16 vCPUs (Intel Xeon).", "r²SCAN+SOC single point with density of states (14 atoms, 64 k-points, 512-point k-mesh for the density of states): 48 s on 16 vCPUs (Intel Xeon).", "Together these used 41 vCPU-minutes."]}}